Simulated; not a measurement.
{"compound": "Ti(C18H15As)Cl4", "formula": "C18H15AsCl4Ti", "g_per_mol": 495.9, "ligands_with_charges_guessed_from_their_bond_lengths": {"C18H15As": "c1ccc([As](c2ccccc2)c2ccccc2)cc1, bound by 1 As", "Cl": "[Cl-], bound by 1 Cl"}, "crystal": "The start is a measured structure (at 150 K, Thomas et al., 2010, doi:10.1039/c001359e; COD 7025509). As it's used here, it's in P2_1/c and is made of molecules, with 4 C18H15AsCl4Ti in a primitive cell.", "method": "Plane-wave PAW DFT in VASP 6.6.1, at 520 eV, without spin–orbit coupling. rev-vdW-DF2 relaxed the crystal, with its cell and in its starting symmetry unless a mode at Γ proved clearly unstable, and the free molecule. r²SCAN-D4, r²SCAN+rVV10 and, in all but the dearest crystals, PBE0-D4 are single points on those structures. The compound is taken to stay this crystal and to evaporate whole: melting, other crystal forms, the loss of a ligand and decomposition weren't calculated, so a value doesn't show that it can be sublimed. Each molecule is in a cube that keeps it over 9 Å from its images, with a dipole correction. The crystal's k-mesh is 2×2×1 for its energies, in a primitive cell of 9.4×11.4×18.6 Å, and repeats over at least 10.5 Å for its relaxation. PBE0's exact exchange is cut off at 7 Å in both phases. No larger or smaller molecule was tried in the vapour. Its vibrations weren't calculated, so it has no vapour pressure, and the crystal's stability is untested.", "known_errors": ["In a check against measurements, rev-vdW-DF2 met our marks for enthalpies and temperatures, but missed our mark for changes between like compounds. They're mostly halides, carbonyls, cyclopentadienyls and β-diketonates, with no amide or alkoxide. Some vibrations, single points and gases' shapes were redone after its first scores.", "On 69 measured crystals the enthalpy's mean error was 13% in rev-vdW-DF2, 13% in r²SCAN-D4, 19% in r²SCAN+rVV10 and 11% in PBE0-D4, with biases of +8%, +3%, +17% and +3%. Part of that is the measurements', as two of one compound differ by 13% on average, in the 39 that have several. In rev-vdW-DF2 the change between 92 like pairs was off by 14 kJ/mol (81% of its mean size), with the right sign in 40 of the 53 changes of 10 kJ/mol or more.", "On 29, the kelvins at which a measured pressure is reached were off by 8%, 12%, 8% and 12%, in that order of methods, and the pressures by a mean 1.0, 1.6, 1.0 and 1.7 powers of ten. For the 16 metal-organics, hypothetical packings included, log10 of the calculated pressure over the measured one averaged +1.2, +1.9, +0.1 and +2.4, and 9 M(acac)3's entropies of sublimation were 12 to 20% too high, which r²SCAN+rVV10's high enthalpies offset.", "Hypothetical packings were off by 24% in 25 enthalpies and 15% in 6 temperatures, in rev-vdW-DF2. The worst temperature, ZrBr4's, was off by -44%.", "A second DFT program, our DFT code, repeated 44 early crystals' static energies on the same structures. It differed by a mean 1.5% in r²SCAN+rVV10, but was always lower in rev-vdW-DF2: by 4 to 7% for compounds with carbon, and by up to 18% for halides.", "In small crystals, 680 eV (six tested) or finer grids (five) moved the static energies by 0.6% at most. Another 3 Å on the least vacuum and the mesh's least repeat (eleven) moved them by up to 0.3%, or 2% in SbI3. A larger cell for the vibrations moved six crystals' entropies by up to 1.6%, and their lowest optical modes by up to 7%, but in 39 whose first cell had forces of over 0.04 eV/Å it moved the entropy by up to 6%, and in 17 of those a low mode by 10 to 58%. ", "For a random 30 early molecules of over 35 atoms, a longer search of the gas's shapes, from another seed, gained at most 0.6 kJ/mol (0.3% of the static energy). "], "spin": {"net_unpaired_electrons": "0", "about": "The lowest that was found in r²SCAN, for the molecule in its starting shape. It's held in both phases, with the crystal's molecules parallel.", "others_in_kJ_per_mol_above_it": {"2": 245}}, "sublimation": [{"change": "Ti(C18H15As)Cl4, crystal → Ti(C18H15As)Cl4, gas", "static_energy_kJ_per_mol": {"rev-vdW-DF2": 149.7, "r²SCAN-D4": 140.7, "r²SCAN+rVV10": 153.7, "PBE0-D4": 148.3, "range": "13.0 kJ/mol, 9% of their mean size"}, "enthalpy_at_298_K_kJ_per_mol_guessed_as_2RT_less": {"rev-vdW-DF2": 144.8, "r²SCAN-D4": 135.8, "r²SCAN+rVV10": 148.8, "PBE0-D4": 143.3, "range": "13.0 kJ/mol, 9% of their mean size"}}], "parts_of_the_first_static_energy_kJ_per_mol": {"parting_the_rigid_molecules_in_rev-vdW-DF2": 155.1, "their_relaxing_in_the_gas_in_rev-vdW-DF2": -5.3, "the_D4_term_of_r²SCAN-D4": 92.3, "the_D4_term_of_PBE0-D4": 158.7}, "in_rev-vdW-DF2": {"mean_bonds_Å": {"measured": {"Ti–Cl": 2.21, "Ti–As": 2.746}, "relaxed_crystal": {"Ti–Cl": 2.228, "Ti–As": 2.775}, "gas": {"Ti–Cl": 2.221, "Ti–As": 2.839}}, "crystal": {"density_g_per_cm3": 1.657, "short_contacts_between_molecules_Å": {"Cl···H": 2.78, "C···H": 2.74, "Cl···C": 3.39, "Ti···Cl": 4.1}, "space_group": "P2_1/c", "hall_symbol": "-P 2ybc", "cell_Å_and_degrees": [9.431, 11.362, 18.57, 90.0, 92.199, 90.0], "fractional_sites": "As 0.1824 0.7445 0.0649; Ti 0.3478 0.5588 0.1169; Cl 0.4868 0.4173 0.1679; Cl 0.1873 0.4499 0.0592; Cl 0.2975 0.6449 0.2213; Cl 0.5060 0.6418 0.0479; C 0.0274 0.7277 0.8187; C 0.7447 0.7976 0.1801; C 0.4150 0.1161 0.0823; C 0.1436 0.6609 0.8434; C 0.9556 0.7991 0.8665; C 0.8257 0.8960 0.1631; C 0.7933 0.6848 0.1638; C 0.3496 0.0815 0.0170; C 0.4105 0.0422 0.1423; C 0.1894 0.6657 0.9158; C 0.0004 0.8041 0.9390; C 0.9551 0.8819 0.1298; C 0.9221 0.6701 0.1301; C 0.2800 0.9731 0.0114; C 0.3404 0.9340 0.1373; C 0.1176 0.7377 0.9635; C 0.0030 0.7690 0.1130; C 0.2744 0.8994 0.0716; H 0.9924 0.7237 0.7621; H 0.6440 0.8090 0.2066; H 0.4698 0.2007 0.0865; H 0.1998 0.6050 0.8059; H 0.8629 0.8498 0.8475; H 0.7887 0.9844 0.1762; H 0.7304 0.6075 0.1772; H 0.3535 0.1383 0.9696; H 0.4623 0.0685 0.1935; H 0.2808 0.6133 0.9344; H 0.9422 0.8586 0.9764; H 0.0183 0.9593 0.1171; H 0.9587 0.5813 0.1175; H 0.2308 0.9462 0.9598; H 0.3380 0.8768 0.1846"}, "gas": {"Ti(C18H15As)Cl4": {"search": "The learned potential OrbMol-v2 relaxed 24 shaken starts, with any groups turned, and no other isomer tried. DFT relaxed the shape that it has in the crystal's start, and the potential's lowest. They ended within 0.3 kJ/mol.", "ligand_atoms_at_bonding_distance": "Ti has 1 As and 4 Cl", "dipole_D": 6.03, "structure_Å": "As 0.347 0.196 -0.283; Ti -1.668 -0.943 1.360; Cl -3.244 -1.833 2.646; Cl 0.063 -1.187 2.731; Cl -1.821 -2.328 -0.369; Cl -2.528 1.093 1.133; C 3.373 3.118 1.935; C 3.238 -2.921 -2.415; C -1.233 2.841 -3.905; C 1.999 3.196 2.174; C 3.872 2.174 1.037; C 2.731 -1.848 -3.150; C 2.894 -3.069 -1.069; C -0.169 3.309 -3.133; C -1.821 1.609 -3.610; C 1.124 2.331 1.516; C 3.000 1.307 0.372; C 1.881 -0.919 -2.543; C 2.044 -2.146 -0.458; C 0.312 2.547 -2.065; C -1.346 0.845 -2.543; C 1.625 1.388 0.609; C 1.541 -1.066 -1.194; C -0.274 1.312 -1.772; H 4.056 3.793 2.454; H 3.900 -3.646 -2.892; H -1.608 3.439 -4.738; H 1.605 3.931 2.879; H 4.946 2.109 0.850; H 2.995 -1.731 -4.203; H 3.286 -3.909 -0.492; H 0.291 4.273 -3.359; H -2.656 1.241 -4.210; H 0.050 2.392 1.712; H 3.397 0.569 -0.329; H 1.487 -0.082 -3.123; H 1.774 -2.271 0.594; H 1.145 2.919 -1.463; H -1.814 -0.116 -2.313"}}}, "run_times": ["r²SCAN single point on a molecule, to choose its spin, in VASP, 2 runs (39 atoms): 100 to 146 s each on 16 vCPUs (AMD EPYC).", "rev-vdW-DF2 relaxation of a crystal and its cell in VASP (156 atoms): 1,392 s on 16 vCPUs (AMD EPYC).", "single points on a crystal, up to r²SCAN+rVV10, in VASP (156 atoms): 762 s on 16 vCPUs (AMD EPYC).", "single points on a crystal, up to PBE0, in VASP (156 atoms): 4,256 s on 16 vCPUs (AMD EPYC).", "rev-vdW-DF2 single point on a molecule in its crystal's shape, in VASP (39 atoms): 227 s on 16 vCPUs (AMD EPYC).", "a search of a molecule's shapes, with the learned potential OrbMol-v2 (39 atoms): 74 s on 8 vCPUs (AMD EPYC).", "rev-vdW-DF2 relaxation of a molecule in VASP, 2 runs (39 atoms): 658 to 953 s each on 16 vCPUs (AMD EPYC).", "single points on a molecule, up to r²SCAN+rVV10, in VASP (39 atoms): 622 s on 16 vCPUs (AMD EPYC).", "single points on a molecule, up to PBE0, in VASP (39 atoms): 506 s on 16 vCPUs (AMD EPYC)."]}